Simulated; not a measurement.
{"material": "β-Al₀.₇₅In₀.₅Ga₀.₇₅O₃/β-In₀.₂₅Ga₁.₇₅O₃ on β-Ga₂O₃(001)", "family": "junctions of β-Ga₂O₃'s alloys", "design": {"substrate": "beta-Ga2O3", "face": "001", "first": "beta-Al0.75In0.5Ga0.75O3", "second": "beta-In0.25Ga1.75O3"}, "junction": "β-Al₀.₇₅In₀.₅Ga₀.₇₅O₃/β-In₀.₂₅Ga₁.₇₅O₃ on β-Ga₂O₃(001)", "structure": "β-gallia", "substrate": "β-Ga₂O₃", "face": "(001)", "method": {"program": "dft", "version": "0.2.0 for most permittivities and relaxations of superlattices", "settings": "PAW at 520 eV. Each layer is relaxed in r²SCAN as a strained bulk crystal. Its band edges are those of a dielectric-dependent hybrid, which is PBE0 with its share of exact exchange set once to the inverse of the layer's electronic permittivity in r²SCAN. r²SCAN adds the shifts from a finer k-mesh and from spin–orbit coupling. The potentials at the atoms of an r²SCAN superlattice line up the two layers, whose middles are held while the interfaces relax, and the barriers are the mean of its two interfaces'."}, "check_against_measurements": {"summary": "The barrier for electrons was compared with 10 measured junctions of β-(Al,Ga)₂O₃ on β-Ga₂O₃ (Bhuiyan et al., 2020, 2021 and 2023; Wakabayashi et al., 2018), each a valence offset from photoemission plus measured gaps, with up to 52% Al, which was rounded to eighths. Its mean error was 0.07 eV in a value and 0.12 eV in a change between two junctions, but nine of the ten come from one laboratory and are uncertain by 0.15 to 0.2 eV, and four are on (100), which isn't offered here since its calculated value depends by up to 0.2 eV on where the alloy's cell is cut. The barrier for holes, on which the type of alignment rests, failed its check, and the face's effect, alloys with In or more Al, other substrates and the gaps are unchecked.", "properties": {"barrier for electrons": {"bar": "met", "least_change_taken_as_resolved": "0.2 eV"}}, "failed": {"barrier for holes": "an error in a change of 0.133 eV, against a bar of 0.06 and 0.125 for predicting no change"}}, "warnings": "An alloy is one small ordered cell, the interfaces are undoped, and the atoms don't vibrate. Whether a layer could be grown, or would relax its strain, separate or take another structure, is untested.", "definitions": "The barrier for electrons is the second layer's conduction edge less the first's, and that for holes is the first's valence edge less the second's. Of the four methods, the last is the result, and the only one that the check against measurements speaks of. The substrate only sets the lattice in the plane. Strain is positive under tension, against a lattice that in an alloy is interpolated linearly between calculated ones.", "barriers_from_the_first_layer_into_the_second_eV": {"r²SCAN": {"electrons": -0.222, "holes": 0.24}, "HSE06": {"electrons": -0.161, "holes": 0.239}, "dielectric-dependent hybrid": {"electrons": -0.229, "holes": 0.102}, "that hybrid with spin–orbit coupling": {"electrons": -0.229, "holes": 0.102}}, "calculated_alignment": "staggered (type II)", "layers": [{"material": "β-Al₀.₇₅In₀.₅Ga₀.₇₅O₃", "is_an_ordered_model_of_an_alloy": true, "strains_along_the_cell_vectors_in_the_plane_percent": [-1.57, -1.46], "principal_strains_in_the_plane_percent": [-1.57, -1.46], "strain_along_the_growth_percent": 1.46, "mean_bonds_A": {"In–O": 2.13, "Al–O": 1.963, "Al–O in tetrahedra": 1.796, "Ga–O in tetrahedra": 1.834}, "electronic_permittivity_r2scan": 3.53, "share_of_exact_exchange": 0.283, "orbitals_of_the_edges_r2scan": {"valence": {"O 2s": 0.005, "O 2p": 0.97, "Al 3p": 0.011}, "conduction": {"O 2s": 0.274, "O 2p": 0.11, "In 5s": 0.237, "In 5p": 0.017, "Al 3s": 0.089, "Ga 4s": 0.261, "Ga 4p": 0.006}}, "gap_eV": {"r²SCAN": 2.868, "HSE06": 3.937, "dielectric-dependent hybrid": 4.989, "that hybrid with spin–orbit coupling": 4.99}, "structure_before_relaxing_A": {"symbols": ["O", "O", "O", "O", "O", "O", "O", "O", "O", "O", "O", "O", "In", "Al", "In", "Al", "Al", "Ga", "Ga", "Ga"], "cell": [[12.254, 0.0, 0.0], [0.0, 3.039, 0.0], [-1.319176, 0.0, 5.747378]], "positions": [[1.876801, 0.0, 0.632212], [8.003801, 1.5195, 0.632212], [5.738956, 0.0, 1.477076], [11.865956, 1.5195, 1.477076], [9.557578, 0.0, 2.511604], [3.430578, 1.5195, 2.511604], [1.377246, 0.0, 3.235774], [7.504246, 1.5195, 3.235774], [5.195868, 0.0, 4.270302], [-0.931132, 1.5195, 4.270302], [9.058023, 0.0, 5.115166], [2.931023, 1.5195, 5.115166], [7.673419, 0.0, 1.804677], [1.546419, 1.5195, 1.804677], [3.261405, 0.0, 3.942701], [9.388405, 1.5195, 3.942701], [10.880709, 0.0, 1.178212], [4.753709, 1.5195, 1.178212], [0.054115, 0.0, 4.569165], [6.181115, 1.5195, 4.569165]]}, "structure_after_relaxing_A": {"symbols": ["O", "O", "O", "O", "O", "O", "O", "O", "O", "O", "O", "O", "In", "Al", "In", "Al", "Al", "Ga", "Ga", "Ga"], "cell": [[12.254, 0.0, 0.0], [0.0, 3.039, 0.0], [-1.298709, 0.0, 5.778112]], "positions": [[1.706125, 0.0, 0.634232], [8.162455, 1.5195, 0.583426], [5.629499, 0.0, 1.453882], [11.808489, 1.5195, 1.432512], [9.77017, 0.0, 2.624426], [3.262565, 1.5195, 2.322403], [1.208313, 0.0, 3.103068], [7.707022, 1.5195, 3.462701], [5.336632, 0.0, 4.300898], [-0.90853, 1.5195, 4.318734], [9.261137, 0.0, 5.210167], [2.773596, 1.5195, 5.185341], [7.724543, 0.0, 1.924973], [1.375193, 1.5195, 1.734255], [3.252093, 0.0, 3.846607], [9.548168, 1.5195, 4.074853], [10.920816, 0.0, 1.201477], [4.648084, 1.5195, 1.113076], [0.05838, 0.0, 4.596423], [6.308166, 1.5195, 4.657663]]}}, {"material": "β-In₀.₂₅Ga₁.₇₅O₃", "is_an_ordered_model_of_an_alloy": true, "strains_along_the_cell_vectors_in_the_plane_percent": [-1.46, -1.52], "principal_strains_in_the_plane_percent": [-1.52, -1.46], "strain_along_the_growth_percent": 1.17, "mean_bonds_A": {"In–O": 2.132, "Ga–O": 1.998, "Ga–O in tetrahedra": 1.841}, "electronic_permittivity_r2scan": 3.8, "share_of_exact_exchange": 0.263, "orbitals_of_the_edges_r2scan": {"valence": {"O 2p": 0.981, "Ga 4p": 0.006, "Ga 3d": 0.006}, "conduction": {"O 2s": 0.312, "O 2p": 0.015, "In 5s": 0.109, "Ga 4s": 0.548, "Ga 4p": 0.015}}, "gap_eV": {"r²SCAN": 2.886, "HSE06": 4.015, "dielectric-dependent hybrid": 4.862, "that hybrid with spin–orbit coupling": 4.863}, "structure_before_relaxing_A": {"symbols": ["O", "O", "O", "O", "O", "O", "O", "O", "O", "O", "O", "O", "In", "Ga", "Ga", "Ga", "Ga", "Ga", "Ga", "Ga"], "cell": [[12.254, 0.0, 0.0], [0.0, 3.039, 0.0], [-1.362959, 0.0, 5.754953]], "positions": [[1.871985, 0.0, 0.633045], [7.998985, 1.5195, 0.633045], [5.727704, 0.0, 1.479023], [11.854704, 1.5195, 1.479023], [9.538445, 0.0, 2.514914], [3.411445, 1.5195, 2.514914], [1.352596, 0.0, 3.240038], [7.479596, 1.5195, 3.240038], [5.163338, 0.0, 4.27593], [-0.963662, 1.5195, 4.27593], [9.019057, 0.0, 5.121908], [2.892057, 1.5195, 5.121908], [7.659671, 0.0, 1.807055], [1.532671, 1.5195, 1.807055], [3.23137, 0.0, 3.947898], [9.35837, 1.5195, 3.947898], [10.871733, 0.0, 1.179765], [4.744733, 1.5195, 1.179765], [0.019308, 0.0, 4.575187], [6.146308, 1.5195, 4.575187]]}, "structure_after_relaxing_A": {"symbols": ["O", "O", "O", "O", "O", "O", "O", "O", "O", "O", "O", "O", "In", "Ga", "Ga", "Ga", "Ga", "Ga", "Ga", "Ga"], "cell": [[12.254, 0.0, 0.0], [0.0, 3.039, 0.0], [-1.348804, 0.0, 5.770142]], "positions": [[1.914232, -0.0, 0.655582], [8.081377, 1.5195, 0.494551], [5.555045, -0.0, 1.369079], [11.887179, 1.5195, 1.488186], [9.664921, 0.0, 2.616802], [3.373183, 1.5195, 2.511165], [1.341312, -0.0, 3.234414], [7.525289, 1.5195, 3.375339], [5.130381, -0.0, 4.235739], [-0.883006, 1.5195, 4.35643], [9.134903, -0.0, 5.192233], [2.839735, 1.5195, 5.059643], [7.617232, -0.0, 1.838399], [1.504669, 1.5195, 1.83345], [3.221014, 0.0, 3.899001], [9.467728, 1.5195, 4.037418], [10.899657, -0.0, 1.215373], [4.568241, 1.5195, 1.082777], [0.099043, -0.0, 4.63752], [6.109826, 1.5195, 4.568321]]}}], "superlattice": {"thicknesses_A": {"β-Al₀.₇₅In₀.₅Ga₀.₇₅O₃": 14.4, "β-In₀.₂₅Ga₁.₇₅O₃": 14.4}, "atoms_held": [1, 4, 7, 10, 13, 16, 19, 21, 23, 25, 26, 28, 31, 34, 37, 39, 41, 44, 46, 48, 51, 53, 54, 56, 58, 60, 63, 66, 69, 72, 75, 78, 80, 82, 85, 88, 91, 93, 95, 98], "structure_before_relaxing_A": {"symbols": ["O", "O", "O", "O", "O", "O", "O", "O", "O", "O", "O", "O", "O", "O", "O", "O", "O", "O", "O", "O", "O", "O", "O", "O", "O", "O", "O", "O", "O", "O", "In", "In", "In", "Al", "Al", "Al", "In", "In", "Al", "Al", "Al", "Al", "Al", "Ga", "Ga", "Ga", "Ga", "Ga", "Ga", "Ga", "O", "O", "O", "O", "O", "O", "O", "O", "O", "O", "O", "O", "O", "O", "O", "O", "O", "O", "O", "O", "O", "O", "O", "O", "O", "O", "O", "O", "O", "O", "In", "In", "Ga", "Ga", "Ga", "Ga", "Ga", "Ga", "Ga", "Ga", "Ga", "Ga", "Ga", "Ga", "Ga", "Ga", "Ga", "Ga", "Ga", "Ga"], "cell": [[12.254, 0.0, 0.0], [0.0, 3.039, 0.0], [5.635218, 0.0, 28.870635]], "positions": [[1.706125, 0.0, 0.634232], [12.661416, 0.0, 6.412344], [11.362707, 0.0, 12.190456], [8.162455, 1.5195, 0.583426], [6.863746, 1.5195, 6.361538], [5.565037, 1.5195, 12.13965], [5.629499, 0.0, 1.453882], [4.33079, 0.0, 7.231994], [3.032081, 0.0, 13.010106], [11.808489, 1.5195, 1.432512], [10.50978, 1.5195, 7.210624], [9.211071, 1.5195, 12.988736], [9.77017, 0.0, 2.624426], [8.471461, 0.0, 8.402538], [7.172752, 0.0, 14.18065], [3.262565, 1.5195, 2.322403], [1.963856, 1.5195, 8.100515], [12.919147, 1.5195, 13.878627], [1.208313, 0.0, 3.103068], [12.163604, 0.0, 8.88118], [7.707022, 1.5195, 3.462701], [6.408313, 1.5195, 9.240813], [5.336632, 0.0, 4.300898], [4.037923, 0.0, 10.07901], [11.34547, 1.5195, 4.318734], [10.046761, 1.5195, 10.096846], [9.261137, 0.0, 5.210167], [7.962428, 0.0, 10.988279], [2.773596, 1.5195, 5.185341], [13.728887, 1.5195, 10.963453], [7.724543, 0.0, 1.924973], [6.425834, 0.0, 7.703085], [5.127125, 0.0, 13.481197], [1.375193, 1.5195, 1.734255], [12.330484, 1.5195, 7.512367], [11.031775, 1.5195, 13.290479], [3.252093, 0.0, 3.846607], [1.953384, 0.0, 9.624719], [9.548168, 1.5195, 4.074853], [8.249459, 1.5195, 9.852965], [10.920816, 0.0, 1.201477], [9.622107, 0.0, 6.979589], [8.323398, 0.0, 12.757701], [4.648084, 1.5195, 1.113076], [3.349375, 1.5195, 6.891188], [14.304666, 1.5195, 12.6693], [12.31238, 0.0, 4.596423], [11.013671, 0.0, 10.374535], [6.308166, 1.5195, 4.657663], [5.009457, 1.5195, 10.435775], [10.247057, 0.0, 17.985933], [8.898253, 0.0, 23.756075], [4.160202, 1.5195, 17.824902], [15.065398, 1.5195, 23.595044], [13.88787, 0.0, 18.69943], [12.539066, 0.0, 24.469572], [7.966004, 1.5195, 18.818537], [6.6172, 1.5195, 24.588679], [5.743746, 0.0, 19.947153], [16.648942, 0.0, 25.717295], [11.706008, 1.5195, 19.841516], [10.357204, 1.5195, 25.611658], [11.022941, 0.0, 14.794623], [9.674137, 0.0, 20.564765], [8.325333, 0.0, 26.334907], [4.952918, 1.5195, 14.935548], [15.858114, 1.5195, 20.70569], [14.50931, 1.5195, 26.475832], [14.81201, 0.0, 15.795948], [13.463206, 0.0, 21.56609], [12.114402, 0.0, 27.336232], [8.798623, 1.5195, 15.916639], [7.449819, 1.5195, 21.686781], [6.101015, 1.5195, 27.456923], [6.562532, 0.0, 16.752442], [5.213728, 0.0, 22.522584], [16.118924, 0.0, 28.292726], [12.521364, 1.5195, 16.619852], [11.17256, 1.5195, 22.389994], [9.823756, 1.5195, 28.160136], [15.950057, 0.0, 19.16875], [14.601253, 0.0, 24.938892], [9.837494, 1.5195, 19.163801], [8.48869, 1.5195, 24.933943], [12.902643, 0.0, 15.45921], [11.553839, 0.0, 21.229352], [10.205035, 0.0, 26.999494], [6.895357, 1.5195, 15.597627], [5.546553, 1.5195, 21.367769], [16.451749, 1.5195, 27.137911], [6.978482, 0.0, 18.545724], [5.629678, 0.0, 24.315866], [12.901066, 1.5195, 18.413128], [11.552262, 1.5195, 24.18327], [9.780672, 0.0, 16.197729], [8.431868, 0.0, 21.967871], [7.083064, 0.0, 27.738013], [3.537455, 1.5195, 16.12853], [14.442651, 1.5195, 21.898672], [13.093847, 1.5195, 27.668814]]}, "structure_after_relaxing_A": {"symbols": ["O", "O", "O", "O", "O", "O", "O", "O", "O", "O", "O", "O", "O", "O", "O", "O", "O", "O", "O", "O", "O", "O", "O", "O", "O", "O", "O", "O", "O", "O", "In", "In", "In", "Al", "Al", "Al", "In", "In", "Al", "Al", "Al", "Al", "Al", "Ga", "Ga", "Ga", "Ga", "Ga", "Ga", "Ga", "O", "O", "O", "O", "O", "O", "O", "O", "O", "O", "O", "O", "O", "O", "O", "O", "O", "O", "O", "O", "O", "O", "O", "O", "O", "O", "O", "O", "O", "O", "In", "In", "Ga", "Ga", "Ga", "Ga", "Ga", "Ga", "Ga", "Ga", "Ga", "Ga", "Ga", "Ga", "Ga", "Ga", "Ga", "Ga", "Ga", "Ga"], "cell": [[12.254, 0.0, 0.0], [0.0, 3.039, 0.0], [5.635218, 0.0, 28.870635]], "positions": [[1.746613, 0.0, 0.654087], [12.661416, 0.0, 6.412344], [11.390732, 0.0, 12.226451], [8.050155, 1.5195, 0.513839], [6.863746, 1.5195, 6.361538], [5.575299, 1.5195, 12.127365], [5.592762, 0.0, 1.453711], [4.33079, 0.0, 7.231994], [2.979774, 0.0, 12.941008], [11.83867, 1.5195, 1.450367], [10.50978, 1.5195, 7.210624], [9.241581, 1.5195, 13.036305], [9.753809, 0.0, 2.616763], [8.471461, 0.0, 8.402538], [7.143773, 0.0, 14.131432], [3.275844, 1.5195, 2.304904], [1.963856, 1.5195, 8.100515], [12.925396, 1.5195, 14.019936], [1.221123, 0.0, 3.112316], [12.163604, 0.0, 8.88118], [7.699544, 1.5195, 3.443295], [6.408313, 1.5195, 9.240813], [5.338662, 0.0, 4.314136], [4.037923, 0.0, 10.07901], [11.339975, 1.5195, 4.30591], [10.046761, 1.5195, 10.096846], [9.261137, 0.0, 5.210167], [7.981427, 0.0, 10.994938], [2.773596, 1.5195, 5.185341], [13.682439, 1.5195, 10.965664], [7.705052, 0.0, 1.881229], [6.425834, 0.0, 7.703085], [5.0551, 0.0, 13.442591], [1.405591, 1.5195, 1.758231], [12.330484, 1.5195, 7.512367], [11.080876, 1.5195, 13.347984], [3.272105, 0.0, 3.840641], [1.953384, 0.0, 9.624719], [9.531623, 1.5195, 4.07507], [8.249459, 1.5195, 9.852965], [10.94514, 0.0, 1.25483], [9.622107, 0.0, 6.979589], [8.350284, 0.0, 12.753157], [4.639678, 1.5195, 1.045921], [3.349375, 1.5195, 6.891188], [14.223937, 1.5195, 12.70078], [12.31238, 0.0, 4.596423], [11.026866, 0.0, 10.393782], [6.308166, 1.5195, 4.657663], [5.003937, 1.5195, 10.432049], [10.252722, 0.0, 17.983312], [8.898253, 0.0, 23.756075], [4.122858, 1.5195, 17.809861], [15.065398, 1.5195, 23.595044], [13.88787, 0.0, 18.69943], [12.541337, 0.0, 24.483458], [7.966004, 1.5195, 18.818537], [6.620562, 1.5195, 24.573954], [5.743746, 0.0, 19.947153], [16.642248, 0.0, 25.727015], [11.706008, 1.5195, 19.841516], [10.353633, 1.5195, 25.607279], [10.956218, 0.0, 14.720733], [9.674137, 0.0, 20.564765], [8.323983, 0.0, 26.339652], [4.943079, 1.5195, 14.956802], [15.858114, 1.5195, 20.70569], [14.512466, 1.5195, 26.505336], [14.759526, 0.0, 15.754397], [13.463206, 0.0, 21.56609], [12.105255, 0.0, 27.351957], [8.806384, 1.5195, 15.932553], [7.449819, 1.5195, 21.686781], [6.084933, 1.5195, 27.399394], [6.576368, 0.0, 16.733193], [5.213728, 0.0, 22.522584], [16.151924, 0.0, 28.383045], [12.480087, 1.5195, 16.600616], [11.17256, 1.5195, 22.389994], [9.843858, 1.5195, 28.152408], [15.950057, 0.0, 19.16875], [14.615794, 0.0, 24.948916], [9.837494, 1.5195, 19.163801], [8.481928, 1.5195, 24.929558], [12.827509, 0.0, 15.418283], [11.553839, 0.0, 21.229352], [10.201999, 0.0, 26.978813], [6.924279, 1.5195, 15.57071], [5.546553, 1.5195, 21.367769], [16.432542, 1.5195, 27.19676], [6.979911, 0.0, 18.532205], [5.629678, 0.0, 24.315866], [12.894116, 1.5195, 18.399601], [11.552262, 1.5195, 24.18327], [9.785377, 0.0, 16.190785], [8.431868, 0.0, 21.967871], [7.045009, 0.0, 27.71845], [3.491792, 1.5195, 16.117785], [14.442651, 1.5195, 21.898672], [13.085958, 1.5195, 27.680776]]}}, "run_times": ["r²SCAN relaxation of a strained layer in the DFT code (20 atoms): 53 s on 16 vCPUs (Intel Xeon).", "r²SCAN bands and permittivity of a strained layer in the DFT code (20 atoms): 69 s on 16 vCPUs (AMD EPYC).", "r²SCAN, HSE06, dielectric-dependent hybrid and spin–orbit levels of a strained layer in the DFT code (20 atoms): 104 s on 16 vCPUs (Intel Xeon).", "r²SCAN relaxation of a strained layer in the DFT code (20 atoms): 48 s on 16 vCPUs (AMD EPYC).", "r²SCAN bands and permittivity of a strained layer in the DFT code (20 atoms): 403 s on 16 vCPUs (AMD EPYC).", "r²SCAN, HSE06, dielectric-dependent hybrid and spin–orbit levels of a strained layer in the DFT code (20 atoms): 144 s on 16 vCPUs (Intel Xeon).", "r²SCAN relaxation of the superlattice (100 atoms): 79 s on 16 vCPUs (AMD EPYC)."]}